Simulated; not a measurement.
{"formula": "Mg3Pt2Sn", "space_group": "Pmc2_1", "property": "relaxed structure and formation energy", "method": {"name": "r²SCAN", "program": "our DFT code", "known_error": "On alloys and other crystals with few anions or none in our tests, it missed measured formation enthalpies by 0.05 eV per atom and volumes by 1.5% on average. Its competing phases and elements may have used any of our builds. Put on one zero, their energies agreed within 0.13 meV per atom in nine of ten, but about one magnetic run in fifty ended in another state."}, "notes": ["A learned potential took the relaxation's first steps, and DFT finished it. No distortion of lower symmetry was looked for, except any that an order of spins or orbitals brings, so the crystal may be unstable against one.", "The values with spin–orbit coupling rest on a further run, with no atom moved. All the others leave it out. In our tests on six compounds, our DFT code and VASP differed by 0.01 eV per atom on average in the coupling's effect on the formation energy.", "The hull is built from a list of measured and predicted phases of these elements, in the same method. Most of those were relaxed by a learned potential and then loosely by DFT, which in a few left the potential's cell as it was.", "In our tests the cohesive energies of 22 transition metals missed by 0.4 eV per atom on average, and a compound carries its elements' errors in proportion.", "The states at the Fermi level are averaged over about 0.1 eV.", "A label such as Mg1 counts that element's sites, in the structure's order.", "The formation energy is relative to hcp Mg, fcc Pt and grey Sn.", "Our list of phases has no other structure of this formula, so none was compared.", "r²SCAN puts grey tin, the reference for Sn, about 0.1 eV per atom too far below white tin, the metal (against the real difference in Mehl et al., arXiv:2010.07168). So a metal's formation energy can be about 0.1 eV too high for each Sn atom, as our fit to measured intermetallics also finds, with a wide scatter. That changes its energy above the hull only where elemental Sn is a competing phase."], "structure": {"cell": {"a": 4.115, "b": 8.379, "c": 6.408}, "sites": [["Mg", "2a", 0, 0.0699, 0], ["Mg", "2a", 0, 0.2956, 0.4], ["Mg", "2b", 0.5, 0.1963, 0.6967], ["Pt", "2a", 0, 0.3956, 0.7933], ["Pt", "2b", 0.5, 0.1122, 0.2896], ["Sn", "2b", 0.5, 0.408, 0.0899]], "relaxed_in": "r²SCAN", "before_relaxation": {"source": "a calculated one from the Alexandria database", "space_group": "Pmc2_1", "cell": {"a": 4.155, "b": 8.429, "c": 6.467}, "sites": [["Mg", "2a", 0, 0.0711, 0], ["Mg", "2a", 0, 0.297, 0.4], ["Mg", "2b", 0.5, 0.1959, 0.696], ["Pt", "2a", 0, 0.3918, 0.7948], ["Pt", "2b", 0.5, 0.1126, 0.2898], ["Sn", "2b", 0.5, 0.4096, 0.09]]}}, "values": {"formation_energy_eV_per_atom": -0.657, "energy_above_hull_meV_per_atom": 78, "cohesive_energy_eV_per_atom": 3.95, "band_gap_eV": 0.0, "states_at_fermi_level_per_eV_per_atom": 0.36, "unenhanced_sommerfeld_coefficient_mJ_per_K2_per_mol_of_atoms": 0.86, "density_g_per_cm3": 8.75, "volume_Å3_per_atom": 18.41, "magnetic_order": "none", "formation_energy_with_spin_orbit_eV_per_atom": -0.63, "band_gap_with_spin_orbit_eV": 0.0, "states_at_fermi_level_with_spin_orbit_per_eV_per_atom": 0.36, "dimensions_of_bonding": 3, "is_polar": true, "nearest_neighbours_Å": {"Mg–Pt": 2.65, "Pt–Sn": 2.79}, "neighbours": {"Mg1": "5 Pt (2 at 2.79, 2 at 2.89 and 1 at 3.03 Å) and 8 Mg at 3.02 to 3.41 Å", "Mg2": "4 Pt (3 at 2.66 and 1 at 2.68 Å), 4 Mg (2 at 2.92, 1 at 3.13 and 1 at 3.19 Å) and 2 Sn at 3.01 Å [2 more Sn at 3.45 Å]", "Mg3": "4 Pt (1 at 2.65, 1 at 2.70 and 2 at 2.72 Å), 6 Mg (2 at 2.92, 2 at 3.02 and 2 at 3.29 Å) and 2 Sn at 3.08 and 3.39 Å", "Pt1": "5 Mg at 2.66 to 3.03 Å and 4 Sn (2 at 2.80 and 2 at 2.94 Å)", "Pt2": "8 Mg at 2.65 to 2.89 Å and 1 Sn at 2.79 Å", "Sn": "5 Pt (1 at 2.79, 2 at 2.80 and 2 at 2.94 Å) and 8 Mg at 3.01 to 3.55 Å"}, "shortest_distances_of_other_pairs_Å": {"Sn–Sn": 3.56, "Pt–Pt": 3.65}, "lowest_mixture_of_other_formulas": [{"formula": "Mg2Pt", "space_group": "I4/mcm", "share_of_atoms": 0.5, "formation_energy_eV_per_atom": -0.739, "structure_is_from": "the Materials Project"}, {"formula": "MgPtSn", "space_group": "F-43m", "share_of_atoms": 0.5, "formation_energy_eV_per_atom": -0.731, "structure_is_from": "OQMD"}], "energy_above_that_mixture_meV_per_atom": 78}, "notes_on_the_results": {"notes": ["No lower state came from starting with parallel spins."]}, "run_times": {"relaxation_and_ground_state": ["The learned potential PET-MAD, first guess at the structure, which DFT may not use (12 atoms): 9 s on 4 vCPUs (AMD EPYC).", "Our DFT code, r²SCAN single point, 5 runs (12 atoms): from 16 s (144 k-points, light settings) to 42 s (400 k-points) on 4 vCPUs (AMD EPYC), summing to 2.2 min.", "Our DFT code, r²SCAN relaxation (12 atoms, 168 k-points, 6 steps): 21 s on 16 vCPUs (AMD EPYC).", "Our DFT code, r²SCAN single point with band energies (12 atoms, 200 k-points, bands at 197 k-points): 25 s on 16 vCPUs (AMD EPYC).", "Our DFT code, r²SCAN single point with density of states (12 atoms, 108 k-points, 864-point k-mesh for the density of states): 16 s on 16 vCPUs (AMD EPYC).", "Our DFT code, r²SCAN+SOC single point with density of states (12 atoms, 108 k-points, 864-point k-mesh for the density of states): 73 s on 16 vCPUs (Intel Xeon).", "Together these used 46 vCPU-minutes."]}}